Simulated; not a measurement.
{"formula": "BaCuV2O7", "space_group": "Pnma", "property": "magnetic ground state among collinear orders", "method": {"name": "r²SCAN+U (U = 3 eV on Cu and 1 eV on V)", "program": "dft", "known_error": "It can choose the wrong order, or give one to a crystal that really has none, and on three antiferromagnets of divalent Cu in our tests, r²SCAN with a U made the strongest coupling 1.3 to 1.9 times the measured one. Its competing phases and elements may have used one too. Put on one zero, their energies agreed within 0.13 meV per atom in nine of ten, but about one magnetic run in fifty ended in another state."}, "notes": ["The moments are spins alone, and a site's is that within a sphere whose radius is about 0.4 of its atom's shortest bond.", "A label such as O4 counts that element's sites, in the structure's order.", "In our tests on ten oxides and oxychlorides of divalent Cu, the gap in r²SCAN with a U missed measured ones by 0.4 eV on average, and was from 1.0 too narrow to 0.4 too wide."], "caution": "Some of these results are doubtful; see the notes after them.", "structure": {"cell": {"a": 15.082, "b": 5.509, "c": 7.491}, "sites": [["Ba", "4c", 0.2007, 0.25, 0.117], ["Cu", "4c", 0.1326, 0.25, 0.6142], ["V", "4c", 0.3936, 0.25, 0.8569], ["V", "4c", 0.4097, 0.25, 0.3867], ["O", "4c", 0.0173, 0.25, 0.1389], ["O", "4c", 0.3739, 0.25, 0.6189], ["O", "4c", 0.4958, 0.25, 0.92], ["O", "8d", 0.1419, 0.5002, 0.7985], ["O", "8d", 0.1628, 0.5003, 0.4366]], "relaxed_in": "r²SCAN+U (U = 3 eV on Cu and 1 eV on V)", "starting_structure": "a measured one from the Crystallography Open Database"}, "values": {"magnetic_order": "ferromagnetic", "kind_of_order_is_decided_in_this_method": false, "net_moment_μB_per_formula_unit": 1.0, "magnetisation_T": 0.075, "site_moments_μB": {"Cu": 0.73, "O4": 0.05, "O5": 0.05}, "list_of_orders": [{"order": "spins opposed in none of the Cu–Cu pairs at 5.15 Å and half at 5.85 Å", "energy_meV_per_magnetic_atom": 0.0}, {"order": "parallel spins", "energy_meV_per_magnetic_atom": 0}, {"order": "spins opposed in none of the Cu–Cu pairs at 5.15 Å and all at 5.85 Å", "energy_meV_per_magnetic_atom": 0.1}, {"order": "spins opposed in half of the Cu–Cu pairs at 5.15 Å and half at 5.85 Å", "energy_meV_per_magnetic_atom": 0.2}, {"order": "spins opposed in all of the Cu–Cu pairs at 5.15 Å and half at 5.85 Å", "energy_meV_per_magnetic_atom": 0.2}]}, "ground_state": {"method": "r²SCAN+U", "program": "dft", "energy_above_hull_meV_per_atom": 0}, "notes_on_the_results": {"notes": ["By their coarse meshes of k-points, the list's energies can be several meV off.", "The lowest orders that were compared lie within 1 meV per magnetic atom of each other, so in this method the crystal would order only below about 10 K, if at all, unless other pairs of spins couple more strongly.", "The magnetic order is undecided, since the lowest states are too close to rank with confidence. One of them has opposed spins and no net moment, and the values are for another.", "This is the lowest state found from ten collinear starts. The list's distances and energies, per Cu, are from rougher runs with fewer k-points, on the structure relaxed from parallel spins. In the rougher runs, an opposed order at +0.7 meV per Cu has a gap in r²SCAN+U that is 0.17 eV wider than parallel spins'. The list leaves out further states, from +0.2 up.", "The electrons with a U may settle in several states, and this is the lowest that a search found in this cell."]}}